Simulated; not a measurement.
{"step": "SiHF3* → SiF3* + H*", "face": "C54-TiSi₂(111)", "about": "Part of a network of reactions for the thermal atomic layer deposition of TiSi2 on itself. The slab was cut from the crystal at rev-vdW-DF2's lattice (a = 4.805, b = 8.267, c = 8.541 Å), and is 6.9 Å thick, with its lowest 42% of atoms held and Si outermost. In rev-vdW-DF2 it had the lowest surface energy of 26 endings of 9 low-index faces that aren't polar, each in its smallest cell, at chemical potentials midway between those of the film's equilibria with its two neighbouring solids. In rev-vdW-DF2's tests of this slab with Cl, CO and an adatom, a finer k-mesh than the energies' moved an energy of adsorption by up to 0.01 eV (1.1%), a wider cell (where the site was the same) by 0.006 eV (0.5%), and more held layers by 0.04 eV (3.5%), where the percentages are of those energies' mean size. The film is taken to be this form of the crystal, though it may grow in another, or be amorphous.", "method": "Plane-wave PAW DFT in our DFT code. rev-vdW-DF2 made the structures and vibrations, from starts that learned potentials proposed, and r²SCAN+rVV10, optB88-vdW and RPBE are single points on those structures. optB88-vdW is close kin to rev-vdW-DF2, so their agreement shows little, and RPBE has no dispersion, so it binds large fragments too weakly. A star marks what is adsorbed. Each fragment is alone in its cell on a clean face, where a film that grows is crowded and rough. Energies are electronic, with no zero-point energy unless they say so. The slab is Ti24Si48, with its lowest 30 atoms held, in a cell of 1.36 nm² by 22.5 Å, with a dipole correction. Its k-mesh is 2×2 shifted for structures and 3×3 for energies, which are extrapolated from a Gaussian smearing of 0.2 eV. Each energy had a search for lower electronic states. rev-vdW-DF2's also tested for a magnet, and the other methods have spin only where it found one. Wavenumbers are with the slab held still, so by the reduced mass the stretch of a bond to one of its atoms is too low, by up to about half where that atom is much the lighter. Reactants and products are each at their lowest found, and apart, from runs that aren't among those timed here. For a metal complex that any cycle doses, a whole silane, H2, O2, O3 and N2O, that is only among the forms in which it lands from the gas. Free molecules and solids were relaxed in rev-vdW-DF2 too, in cells and meshes of their own, and each method has one cutoff for them and the slab. Atoms count as bonded within 1.22 times the sum of their covalent radii plus 0.1 Å, and hollows of different stacking aren't told apart.", "search": "The learned potential PET-MAD began 18 scans and 40 guesses with the bonds half made, and refined the lowest, which it also tried at 24 other places. Another learned potential climbed from 32 copies of the lowest tops. DFT tried 2 of the lowest paths, and a lower one may exist. Moves between sites and conformers are taken to be faster than the step. One calculator jumped between all these structures, which is the likely cause of any warning on its trajectory's energy.", "known_errors": ["Against 15 barriers of small molecules on Ru, Rh, Ir and NiAl, derived from measurements (three are those of functionals that match molecular beams, one of them RPBE), the mean absolute error was 0.41 eV (46% of the mean size) in rev-vdW-DF2, 0.50 (55%) in r²SCAN+rVV10, 0.35 (39%) in optB88-vdW and 0.16 (18%) in RPBE. On average rev-vdW-DF2 put the 7 from the gas 0.56 eV (77%) too low, the 5 splittings on the surface 0.29 eV (31%) too low and the 3 recombinations 0.28 eV (22%) too high. In rev-vdW-DF2, 29 differences between them of over 0.2 eV (0.87 on average) were 58% off, and 86% had the right sign. So rev-vdW-DF2 missed our pass mark (0.2 eV and 25%, with differences under 50% off and 85% right in sign). RPBE met it. Trends between faces are barely tested. No measured case had a halogen, a precursor or a large ligand, or was on Mo or a silicide.", "A random 162 steps were searched again on PET-MAD alone, about three times as hard and from another seed. In rev-vdW-DF2 its top was over 0.1 eV lower (about 14% of a typical barrier) in 24, and that much higher in 11. Only 10 of the lower ones were converged saddles that lead to the products, and those were at most 0.5 eV lower.", "As a test of the program alone, VASP made r²SCAN+rVV10 single points on the same structures for 1099 steps of smaller fragments without spin. Its barriers differed from our DFT code's by a mean 0.004 eV (0.6% of their mean size), and by at most 0.03."], "outcome": "The top is a saddle that was converged on DFT's forces, with a negative curvature along its mode. DFT relaxations from its two sides gave the structures before and after it. Those could stop at 0.05 eV/Å, so either may be a shelf and no true minimum. It's the highest point of a path of several stages, not all of which DFT followed. The Si–H distance is already 1.94 Å in the minimum before this saddle, which is past what counts as a bond. DFT also followed that first stretch, and its top lies 0.20 eV lower in rev-vdW-DF2, though that is no converged saddle.", "top_above_the_reactants_eV": {"r²SCAN+rVV10": 0.21, "optB88-vdW": 0.31, "RPBE": 0.58}, "top_above_the_free_molecule_eV": {"r²SCAN+rVV10": 0.0, "optB88-vdW": 0.06, "RPBE": 0.66, "signs": "too near zero to tell"}, "reaction_energy_eV": {"rev-vdW-DF2": -0.52, "r²SCAN+rVV10": -0.55, "optB88-vdW": -0.45, "RPBE": -0.17, "range": "0.38 eV, 90% of their mean size (0.10 eV without RPBE)", "signs": "agree"}, "rates": {"about": "By transition-state theory, at kT/h over the highest in free energy of the top and the two sides, with no tunnelling, diffusion or count of equivalent paths. Where two fragments meet, a constant is per site, and is to be multiplied by both coverages. The adsorbate's atoms vibrate harmonically on a rigid slab, with imaginary modes and those under 50 cm⁻¹ raised to that, which understates the entropy of what is loosely bound.", "°C": [200, 300, 400], "forward": {"rev-vdW-DF2_zero_point_change_to_the_top_eV": -0.05, "rev-vdW-DF2_prefactor_over_the_top_at_300_°C_per_s": "7.9e+10", "log10_rate_constant_per_s": {"rev-vdW-DF2": [9.1, 9.4, 9.6], "r²SCAN+rVV10": [9.2, 9.5, 9.7], "optB88-vdW": [8.1, 8.6, 8.9], "RPBE": [5.2, 6.2, 6.9], "range": [4.0, 3.3, 2.8], "range_without_RPBE": [1.1, 0.9, 0.8]}}, "backward": {"rev-vdW-DF2_zero_point_change_to_the_top_eV": 0.01, "rev-vdW-DF2_prefactor_over_the_top_at_300_°C_per_s": "1.1e+12", "log10_rate_constant_per_s": {"rev-vdW-DF2": [4.1, 5.4, 6.4], "r²SCAN+rVV10": [3.8, 5.2, 6.3], "optB88-vdW": [3.8, 5.2, 6.2], "RPBE": [3.9, 5.3, 6.3], "range": [0.3, 0.2, 0.2], "range_without_RPBE": [0.3, 0.2, 0.2]}}, "from_the_gas": {"about": "Of an ideal gas that is trapped at every collision, and then either leaves or takes this step, on 15 sites a nm².", "collisions_per_site_and_s_at_10_Pa": [8700.0, 7900.0, 7300.0], "log10_chance_per_collision": {"rev-vdW-DF2": [-4.5, -4.3, -4.2], "r²SCAN+rVV10": [-4.2, -4.1, -4.0], "optB88-vdW": [-4.8, -4.6, -4.4], "RPBE": [-11.2, -9.9, -8.9], "range": [7.0, 5.8, 4.9], "range_without_RPBE": [0.6, 0.5, 0.4]}}}, "in_rev-vdW-DF2": {"apart": {"SiHF3*": "no bond to the slab", "SiF3*": "Si to 1 Si and 1 Ti", "H*": "H to 1 Si and 1 Ti"}, "along_the_path": {"before": {"eV_against_the_top_on_the_structures_mesh": -0.2, "parting_Si2–H3_Å": 1.94, "bonded": "Si to 2 Si and 1 Ti; H to 1 Si and 1 Ti"}, "top": {"eV_against_the_top_on_the_structures_mesh": 0.0, "parting_Si2–H3_Å": 1.69, "bonded": "Si to 1 Si and 1 Ti; H to 1 Ti"}, "after": {"eV_against_the_top_on_the_structures_mesh": -0.34, "parting_Si2–H3_Å": 2.12, "bonded": "Si to 1 Si and 1 Ti; H to 1 Si and 1 Ti"}}, "at_the_top": {"bonds_to_the_slab_Å": {"Si2–Ti(s)": [2.7], "Si2–Si(s)": [2.8], "H3–Ti(s)": [1.79]}, "own_bonds_Å": {"F1–Si2": 1.62, "Si2–H3": 1.69, "Si2–F4": 1.61, "Si2–F5": 1.63}, "bader_charge_e": -0.55, "bader_charges_e": {"F1": -0.85, "Si2": 2.56, "H3": -0.54, "F4": -0.85, "F5": -0.86}, "work_function_eV": {"clean": 4.68, "with_it": 5.22}, "d_band_centre_of_the_bonded_atoms_when_clean_eV": 1.13, "largest_move_of_a_slab_atom_Å": 0.14, "wavenumbers_cm-1": "34i 49 53 126 155 182 290 316 407 530 725 786 849 1022 1565", "structure_Å": "F1 0.00 0.00 2.57; Si2 1.21 0.62 1.69; H3 0.03 1.48 0.84; F4 1.74 1.92 2.48; F5 2.36 -0.47 2.09; Ti(s) 0.56 1.22 -0.86; Si(s) 2.47 -0.30 -0.64"}}, "notes": ["SiHF3* is taken as it lands from the gas, with no full bond from its Si to the slab. A form with one may be much lower, and may be the one in which it lands on another face."], "doubts": ["Some of these results are doubtful; see the notes after them."], "notes_on_the_results": {"doubts": ["SiHF3* has a pose 0.15 eV lower in rev-vdW-DF2 that counts as broken, though its Si–H distance is only 2.03 Å, so its energy depends on where a bond is taken to end."]}, "run_times": ["a search for a fragment's poses with the learned potential PET-MAD (77 atoms): 489 s on 16 vCPUs (AMD EPYC).", "a search for a step's saddles with the learned potential PET-MAD (77 atoms): 594 s on 16 vCPUs (AMD EPYC).", "rev-vdW-DF2 search for a saddle and its ends in our DFT code, with the learned potential PET-MAD choosing the steps, 3 runs (77 atoms): 337 to 2,674 s each on 16 vCPUs (AMD EPYC).", "rev-vdW-DF2 relaxation of a slab in our DFT code (72 atoms): 25 s on 16 vCPUs (AMD EPYC).", "rev-vdW-DF2 single point on a slab in our DFT code, with a search for lower electronic states, 3 runs (72 to 77 atoms): 15 to 283 s each on 16 vCPUs (AMD EPYC).", "r²SCAN+rVV10 single point on a slab in our DFT code, with a search for lower electronic states, 2 runs (72 to 77 atoms): 68 to 120 s each on 16 vCPUs (AMD EPYC).", "optB88-vdW single point on a slab in our DFT code, with a search for lower electronic states, 2 runs (72 to 77 atoms): 23 to 53 s each on 16 vCPUs (AMD EPYC).", "RPBE single point on a slab in our DFT code, with a search for lower electronic states, 2 runs (72 to 77 atoms): 31 to 45 s each on 16 vCPUs (AMD EPYC).", "searches for saddles and their ends with a learned potential, and not DFT (77 atoms): 36 s on one shared H100.", "rev-vdW-DF2 force constants of an adsorbate by finite differences in our DFT code (77 atoms): 372 s on 16 vCPUs (AMD EPYC)."]}